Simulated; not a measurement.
{"title": "On α-AlF₃(01-12) with one added AlF₃ unit, Zn(C₂H₅)₂ hands one C₂H₅ to one Al atom, and leaves with one of the surface's halogen atoms", "sort": "barrier of a ligand exchange", "process": "A model of a step in thermal atomic layer etching. Materials and reagents are varied systematically, so this pair needn't be a known or workable etch.", "equation": "F* + Zn(C₂H₅)₂ → C₂H₅* + ZnF(C₂H₅)", "notation": "A star marks what is bound to the surface. Each gas is the one written molecule, though some would condense or form dimers, as those of Al and Ga do strongly.", "surface": "α-AlF₃(01-12) with one added AlF₃ unit. The reacting atom is the added Al. It starts with 5 F as neighbours, of which 1 F is terminal. Only paths that hand the ligand to that atom were searched.", "series": [{"series": "On fluorides and fluorinated surfaces, Zn(C₂H₅)₂ hands one C₂H₅ to a metal atom, and leaves with one of the surface's halogen atoms", "what_changes": "the surface", "here": "α-AlF₃(01-12) with one added AlF₃ unit"}, {"series": "On surfaces of AlF₃, Zn(C₂H₅)₂ hands one C₂H₅ to a metal atom, and leaves with one of the surface's halogen atoms", "what_changes": "the face or the site", "here": "α-AlF₃(01-12) with one added AlF₃ unit"}, {"series": "On α-AlF₃(01-12) with one added AlF₃ unit, ZnL₂ hands one L to one Al atom, and leaves with one of the surface's halogen atoms", "what_changes": "the ligand L", "here": "C₂H₅"}], "method": {"slab": "The slab was cut from the crystal, at r²SCAN+rVV10's lattice, as a stoichiometric and nonpolar one whose ending the learned potential PET-MAD chose. Both its sides were relaxed in r²SCAN+rVV10 before its lowest atoms were held. One formula unit was then put on top, in the lowest place that the potential found, as a model of a rough surface. For this record DFT relaxed all but the 56 held atoms of the slab's 196 (Al₄₉F₁₄₇), in a periodic cell of 13.87 by 13.87 Å at 88° (1.92 nm²) that is 27.5 Å high.", "dft": "Plane-wave PAW DFT, with a cutoff of 570 eV (around which the plane waves fade out), the Γ point alone, Gaussian smearing of 0.02 eV and a dipole correction. Each gas is one molecule in a box, at the same cutoff. Structures were converged on r²SCAN+rVV10's own forces, to 0.03 eV/Å unless a doubt says otherwise, by our optimiser, in which a learned potential only chooses the next point. Each energy is then a single point with a search for lower electronic states, magnetic ones included. The values in HSE06-D3(BJ), rev-vdW-DF2, RPBE and ωB97M-V are such single points on r²SCAN+rVV10's structures, and not those methods' own minima or saddles. RPBE has no dispersion term, so can put a state that dispersion binds, as it does a large adsorbed molecule, far too high.", "search": "Paths were searched with the potential PET-MAD (PET-MAD-S 1.6, learned from r²SCAN without spin), with D3(BJ) added. From 30 choices of reacting atoms it relaxed 336 poses with the bonds half made, tried to climb from 51 of them to saddles, and drove the bonds from 30 other starts, and found 35 paths, repeats included. The choices were of these sorts: Zn goes to a terminal F of the same Al atom; Zn goes to a bridging F of the same Al atom; Zn goes to a bridging F that isn't bonded to that Al atom. One of the lowest paths was then tried in the DFT run that was kept. Each saddle has a negative curvature in DFT, and was followed down on both sides. A lower path, or another reaction altogether, may exist. Any barrier between the gas and the path's start wasn't searched for in DFT. Where a path's products lie above its saddle, it was ranked mostly by their energy in the potential. The potential also searched for deeper bound states, from about 30 starts in which the ligand had already passed. DFT relaxed the adsorbed complex from a given start, which came from this gas on another form of this face.", "zero_point_terms": "They are harmonic, from the vibrations of 17 atoms at and around the reacting bonds, with all the others held. None is given for a value whose free molecule isn't wholly among those atoms.", "warnings": "The optimiser's points go through the program's interface for dynamics, which can warn of a trajectory's energy whenever the search jumps to an unrelated structure. A real change of electronic state at a given structure shows against its single point, and is then listed as a doubt."}, "known_errors": ["This sort missed our check against the temperatures at which chlorosilanes begin to exchange Cl for F on fluoride powders, which tests only an order. Over 14 cases, the path's highest point over the free reagent in r²SCAN+rVV10 put 16 of 22 like pairs (73%) in the measured order, where the mark was 75% and chance gives 50%. No other reagent or sort of surface was tested. Si(CH₃)₄, which doesn't react, lay above SiCl₄ on 5 of the 5 fluorides that have both values, where the mark was 5 of 6. No single step's measured barrier was found.", "A search with twice the effort and another seed led DFT to a highest saddle or a product over 0.1 eV lower in 8 of 28 repeated cases (by up to 1.19 eV), and to another sort of outcome in 3. On bare oxides alone, it found a lower one in 4 of 7. A finer k-mesh changed 14 cases' energies by 0.003 eV on average (0.4% of their mean size), and by at most 0.01.", "Molecules and crystals passed our check of the changes between like cases, against measured or tabulated enthalpies, which include the vibrations that these energies lack. r²SCAN+rVV10's mean errors, with their shares of the enthalpies' mean size, were 0.17 eV (5%) for 19 sublimations of halides, 0.10 eV (9%) for 13 gaseous dimers and adducts, 0.31 eV (33%) for 9 gas reactions that each exchange two to four F for Cl (half of it from InF₃ alone) and 0.33 eV (35%) for 4 reactions that form gaseous acetylacetonates. In the first two groups its values mostly lie above the enthalpies. On r²SCAN+rVV10's structures the four shares were 4, 8, 50 and 52% in HSE06-D3(BJ); 11, 10, 39 and 46% in rev-vdW-DF2; 43, 42, 41 and 53% in RPBE; 4, 5, 35 and 24% in ωB97M-V.", "Energies are electronic ones, extrapolated to no smearing, with no zero-point, thermal or entropy terms and no spin–orbit coupling. They hold for this slab and coverage, and the slab's size wasn't varied for this case."], "doubts": ["Some of these results are doubtful; see the notes after them."], "reacting_bonds": {"site_and_mechanism": "Zn goes to a terminal F of the same Al atom", "bonds_to_form": ["C205–Al193", "Zn197–F195"], "bonds_to_break": ["Zn197–C205"], "bonds_free_to_break_or_stay": ["F195–Al193"]}, "outcome": "One saddle was found on the path. This path's largest rise is from the path's end to the products apart. Off this path, a larger rise is the leaving molecule's desorption (with any later settling of the surface), after the exchange, from the most strongly bound state that a separate search found.", "values": [{"quantity": "barrier", "definition": "The energy of the saddle less that of the adsorbed complex. The path itself starts 0.17 eV above the latter, and no barrier between those two was calculated. Each method takes its own largest such value, among the sound states that it calculated, so in RPBE it's from the path's start to the saddle.", "eV": {"r²SCAN+rVV10": 1.67, "HSE06-D3(BJ)": 1.5, "rev-vdW-DF2": 1.36, "RPBE": 0.62, "ωB97M-V": 1.6}, "agreement": "The slab's 4 methods with dispersion span 0.31 eV, or 19% of r²SCAN+rVV10's value.", "zero_point_term_to_add_eV": {"r²SCAN+rVV10": -0.04}}, {"quantity": "saddle's energy from the gas", "definition": "The energy of the saddle less that of the reactants apart. It's negative where the saddle lies below the gas's level.", "eV": {"r²SCAN+rVV10": 0.3, "HSE06-D3(BJ)": 0.33, "rev-vdW-DF2": 0.44, "RPBE": 1.08, "ωB97M-V": 0.33}, "agreement": "The slab's 4 methods with dispersion agree on the sign, and span 0.14 eV, or 47% of r²SCAN+rVV10's value. RPBE, without dispersion, has the same sign as r²SCAN+rVV10."}, {"quantity": "reverse barrier", "definition": "The energy of the saddle less that of the path's end.", "eV": {"r²SCAN+rVV10": 1.91, "HSE06-D3(BJ)": 1.96, "rev-vdW-DF2": 1.81, "RPBE": 1.7, "ωB97M-V": 1.97}, "agreement": "The slab's 4 methods with dispersion span 0.16 eV, or 8% of r²SCAN+rVV10's value.", "zero_point_term_to_add_eV": {"r²SCAN+rVV10": -0.01}}, {"quantity": "largest rise", "definition": "Each method's own largest rise from one state to a later one, between the reactants and the products, among the path's states that it calculated. In r²SCAN+rVV10 it's from the path's end to the products apart.", "eV": {"r²SCAN+rVV10": 2.25, "HSE06-D3(BJ)": 2.2, "rev-vdW-DF2": 1.9, "RPBE": 1.18, "ωB97M-V": 2.22}, "agreement": "The slab's 4 methods with dispersion span 0.35 eV, or 16% of r²SCAN+rVV10's value."}, {"quantity": "adsorption energy", "definition": "The energy of the adsorbed complex less that of the reactants apart. It's negative where the gas binds. That state is a chemically bound adduct, with Zn197–F179 formed. The whole face wasn't searched.", "eV": {"r²SCAN+rVV10": -1.37, "HSE06-D3(BJ)": -1.17, "rev-vdW-DF2": -0.92, "RPBE": 0.54, "ωB97M-V": -1.27}, "agreement": "The slab's 4 methods with dispersion agree on the sign, and span 0.45 eV, or 33% of r²SCAN+rVV10's value. RPBE, without dispersion, has the opposite sign to r²SCAN+rVV10."}, {"quantity": "reaction energy", "definition": "The energy of the products apart less that of the reactants apart. It's negative where the step releases energy. The surface after was relaxed from this path's end, and may not be in its lowest form.", "eV": {"r²SCAN+rVV10": 0.63, "HSE06-D3(BJ)": 0.57, "rev-vdW-DF2": 0.53, "RPBE": 0.55, "ωB97M-V": 0.59}, "agreement": "The slab's 4 methods with dispersion agree on the sign, and span 0.10 eV, or 16% of r²SCAN+rVV10's value. RPBE, without dispersion, has the same sign as r²SCAN+rVV10."}, {"quantity": "reaction energy before anything leaves", "definition": "The energy of the path's end less that of the reactants apart.", "eV": {"r²SCAN+rVV10": -1.62, "HSE06-D3(BJ)": -1.63, "rev-vdW-DF2": -1.37, "RPBE": -0.62, "ωB97M-V": -1.64}, "agreement": "The slab's 4 methods with dispersion agree on the sign, and span 0.27 eV, or 17% of r²SCAN+rVV10's value. RPBE, without dispersion, has the same sign as r²SCAN+rVV10."}, {"quantity": "desorption energy of what leaves", "definition": "The energy of the products apart less that of the path's end. It includes the surface's relaxation afterwards, and no barrier to it was searched for.", "eV": {"r²SCAN+rVV10": 2.25, "HSE06-D3(BJ)": 2.2, "rev-vdW-DF2": 1.9, "RPBE": 1.18, "ωB97M-V": 2.22}, "agreement": "The slab's 4 methods with dispersion agree on the sign, and span 0.35 eV, or 16% of r²SCAN+rVV10's value. RPBE, without dispersion, has the same sign as r²SCAN+rVV10."}, {"quantity": "energy of the deepest bound state that a separate search found", "definition": "From the reactants apart. The potential proposed it, and DFT relaxed it. The way into it wasn't calculated. In it the exchange is done, and the molecule that is to leave is still adsorbed. It has the bonds Al17–F195 1.77, F179–Zn197 2.05, Al193–C205 1.92, F195–Zn197 1.91 and Zn197–C198 1.92 Å.", "eV": {"r²SCAN+rVV10": -1.96, "HSE06-D3(BJ)": -1.87, "rev-vdW-DF2": -1.62, "RPBE": -0.68, "ωB97M-V": -1.95}, "agreement": "The slab's 4 methods with dispersion agree on the sign, and span 0.34 eV, or 17% of r²SCAN+rVV10's value. RPBE, without dispersion, has the same sign as r²SCAN+rVV10."}, {"quantity": "rise from that state", "definition": "The energy of the leaving gas and the surface after the step, less that state's. It is the leaving molecule's desorption (with any later settling of the surface), after the exchange, from the most strongly bound state that a separate search found. It matters only if the molecule reaches that state. The other values count from the path's own states.", "eV": {"r²SCAN+rVV10": 2.59, "HSE06-D3(BJ)": 2.44, "rev-vdW-DF2": 2.16, "RPBE": 1.23, "ωB97M-V": 2.54}, "agreement": "The slab's 4 methods with dispersion span 0.43 eV, or 17% of r²SCAN+rVV10's value."}], "rate_constants": {"about": "log₁₀ of rates in s⁻¹ over one saddle at one site, by harmonic transition-state theory. Each takes its method's energies, and r²SCAN+rVV10's quantum vibrations of the atoms that the zero-point terms cover, with those under 50 cm⁻¹ raised to that. The spread is that of the methods with dispersion. It isn't the whole error, since tunnelling, other paths, anharmonic motion and the other atoms' entropy are left out. None is given where a barrier is too low for the theory, or from a molecule that the method binds by under 3kT. They haven't been checked against measurements, and aren't rates of growth or etching.", "tables": [{"of": "From the adsorbed complex over the saddle. The molecule can desorb instead, so this doesn't rank gases by how readily they react. The products lie above this saddle, so the whole step can be far slower.", "rates": [{"celsius": 150, "log10_per_second": {"r²SCAN+rVV10": -6.5, "HSE06-D3(BJ)": -4.5, "rev-vdW-DF2": -2.8, "RPBE": null, "ωB97M-V": -5.7}, "spread_in_decades": 3.7}, {"celsius": 250, "log10_per_second": {"r²SCAN+rVV10": -2.8, "HSE06-D3(BJ)": -1.2, "rev-vdW-DF2": 0.2, "RPBE": null, "ωB97M-V": -2.1}, "spread_in_decades": 3.0}, {"celsius": 350, "log10_per_second": {"r²SCAN+rVV10": -0.2, "HSE06-D3(BJ)": 1.2, "rev-vdW-DF2": 2.3, "RPBE": null, "ωB97M-V": 0.4}, "spread_in_decades": 2.5}]}, {"of": "Backwards from the path's end over the saddle. The molecule can desorb instead, so this doesn't rank gases by how readily they react.", "rates": [{"celsius": 150, "log10_per_second": {"r²SCAN+rVV10": -10.7, "HSE06-D3(BJ)": -11.3, "rev-vdW-DF2": -9.5, "RPBE": -8.2, "ωB97M-V": -11.4}, "spread_in_decades": 1.9}, {"celsius": 250, "log10_per_second": {"r²SCAN+rVV10": -6.4, "HSE06-D3(BJ)": -6.9, "rev-vdW-DF2": -5.4, "RPBE": -4.4, "ωB97M-V": -6.9}, "spread_in_decades": 1.5}, {"celsius": 350, "log10_per_second": {"r²SCAN+rVV10": -3.5, "HSE06-D3(BJ)": -3.9, "rev-vdW-DF2": -2.6, "RPBE": -1.8, "ωB97M-V": -3.9}, "spread_in_decades": 1.3}]}]}, "states": {"about": "All of these are r²SCAN+rVV10's, unless a key names another method. An atom's number is its place in the cell, and a bonded neighbour is any atom within about 1.3 times the sum of the covalent radii, which at a saddle can be a mere contact. Energies count from the surface before the step, with any arriving gas far away. An imaginary wavenumber is from DFT's curvature along a direction that the optimiser's model gave, so its size is a lower limit. Stiff vibrations are the harmonic ones above 1300 cm⁻¹, of the atoms around the reacting bonds alone. A slab's gap and edges are those of the whole thin slab at its k-points, surface states and underside included, so they aren't the material's own. Where a molecule has no bound empty level, its LUMO is a state of its box. The dipole is the whole cell's, and is positive where its positive end is on top.", "in_order": [{"state": "the surface before the step", "is": "a minimum", "lengths_Å": {"F195–Al193": 1.63}, "bonded_neighbours_Å": {"Al193": "F195 1.63, F181 1.83, F196 1.84, F194 1.84, F183 1.85", "F195": "Al193 1.63"}, "bader_charges_e": {"Al193": 2.64, "F195": -0.86}, "gap_eV": {"r²SCAN+rVV10": 6.67, "HSE06-D3(BJ)": 8.11}, "band_edges_from_the_vacuum_eV": {"r²SCAN+rVV10": {"highest_filled": -9.94, "lowest_empty": -3.27}, "HSE06-D3(BJ)": {"highest_filled": -11.13, "lowest_empty": -3.02}}, "dipole_e_Å": 0.18}, {"state": "the arriving gas", "is": "a molecule of ZnC₄H₁₀", "lengths_Å": {"Zn197–C205": 1.93}, "bonded_neighbours_Å": {"Zn197": "C198 1.93, C205 1.93", "C205": "H207 1.10, H208 1.10, C206 1.53, Zn197 1.93"}, "bader_charges_e": {"Zn197": 0.78, "C205": -0.31}, "homo_lumo_gap_eV": {"r²SCAN+rVV10": 5.2, "HSE06-D3(BJ)": 5.56}}, {"state": "the adsorbed complex", "is": "a minimum off the path, the lowest that was found with the gas whole, which may lie at another site", "energy_eV": -1.37, "lengths_Å": {"Zn197–C205": 2.2, "C205–Al17": 2.04, "Zn197–F179": 2.1}, "bonded_neighbours_Å": {"Al17": "F106 1.79, F105 1.83, F152 1.85, F138 1.86, F107 1.88, C205 2.04", "F179": "Al30 1.73, Zn197 2.10", "Zn197": "H208 1.87, C198 1.93, C205 2.20, F179 2.10", "C205": "H207 1.10, H208 1.11, C206 1.53, Al17 2.04, Zn197 2.20"}, "bader_charges_e": {"Al17": 2.61, "F179": -0.85, "Zn197": 0.97, "C205": -0.64, "sum over the atoms from the gas": 0.13}, "gap_eV": {"r²SCAN+rVV10": 4.59, "HSE06-D3(BJ)": 5.41}, "dipole_e_Å": 1.18, "other_bonds_since_the_reactants": "Al17–C205, F179–Zn197 and Zn197–H208 formed"}, {"state": "the path's start", "is": "a minimum", "energy_eV": -1.21, "lengths_Å": {"C205–Al193": 5.55, "Zn197–F195": 5.03, "Zn197–C205": 1.95, "F195–Al193": 1.63}, "bonded_neighbours_Å": {"Al193": "F195 1.63, F181 1.83, F194 1.84, F196 1.84, F183 1.85", "F195": "Al193 1.63", "Zn197": "C198 1.94, C205 1.95, F179 2.23", "C205": "H207 1.10, H208 1.13, C206 1.52, Zn197 1.95"}, "bader_charges_e": {"Al193": 2.64, "F195": -0.86, "Zn197": 0.89, "C205": -0.26, "sum over the atoms from the gas": 0.09}, "gap_eV": {"r²SCAN+rVV10": 3.78, "HSE06-D3(BJ)": 4.55}, "dipole_e_Å": 0.76, "other_bonds_since_the_reactants": "Al42–H208 and F179–Zn197 formed"}, {"state": "the saddle", "is": "a saddle", "energy_eV": 0.3, "lengths_Å": {"C205–Al193": 2.05, "Zn197–F195": 1.93, "Zn197–C205": 2.36, "F195–Al193": 1.84}, "angles_deg": {"Zn197–C205–Al193": 75, "F195–Al193–C205": 86, "C205–Zn197–F195": 76, "Al193–F195–Zn197": 91}, "imaginary_wavenumber_per_cm": 27, "bonded_neighbours_Å": {"Al193": "F195 1.84, F183 1.89, F181 1.94, F196 1.97, F194 1.98, C205 2.05", "F195": "Al193 1.84, Zn197 1.93", "Zn197": "C198 1.92, C205 2.36, F195 1.93", "C205": "H208 1.09, H207 1.11, C206 1.54, Al193 2.05, Zn197 2.36"}, "bader_charges_e": {"Al193": 2.59, "F195": -0.82, "Zn197": 0.96, "C205": -0.64}, "gap_eV": {"r²SCAN+rVV10": 4.55, "HSE06-D3(BJ)": 5.36}, "dipole_e_Å": 1.34}, {"state": "the path's end", "is": "a minimum", "energy_eV": -1.62, "lengths_Å": {"C205–Al193": 1.93, "Zn197–F195": 2.13, "Zn197–C205": 5.28, "F195–Al193": 1.69}, "bonded_neighbours_Å": {"Al193": "F195 1.69, F194 1.78, F183 1.81, C205 1.93", "F195": "Al193 1.69, Zn197 2.13", "Zn197": "C198 1.93, F196 1.98, F181 2.06, F195 2.13", "C205": "H208 1.09, H207 1.10, C206 1.54, Al193 1.93"}, "bader_charges_e": {"Al193": 2.53, "F195": -0.87, "Zn197": 1.12, "C205": -0.73}, "gap_eV": {"r²SCAN+rVV10": 4.08, "HSE06-D3(BJ)": 4.88}, "dipole_e_Å": 1.0, "other_bonds_since_the_reactants": "F181–Zn197 and F196–Zn197 formed, and F181–Al193 and Al193–F196 parted"}, {"state": "the surface after the step", "is": "a minimum", "lengths_Å": {"C205–Al193": 1.92}, "bonded_neighbours_Å": {"Al193": "F181 1.85, F196 1.88, F194 1.88, F183 1.90, C205 1.92", "C205": "H207 1.10, H208 1.10, C206 1.54, Al193 1.92"}, "bader_charges_e": {"Al193": 2.55, "C205": -0.71}, "gap_eV": {"r²SCAN+rVV10": 4.59, "HSE06-D3(BJ)": 5.55}, "band_edges_from_the_vacuum_eV": {"r²SCAN+rVV10": {"highest_filled": -7.42, "lowest_empty": -2.83}, "HSE06-D3(BJ)": {"highest_filled": -8.13, "lowest_empty": -2.58}}, "dipole_e_Å": 0.65}, {"state": "the leaving gas", "is": "a molecule of ZnC₂H₅F", "lengths_Å": {"Zn197–F195": 1.74}, "stiff_vibrations_per_cm": [1449, 3024, 3066], "bonded_neighbours_Å": {"F195": "Zn197 1.74", "Zn197": "F195 1.74, C198 1.90"}, "bader_charges_e": {"F195": -0.73, "Zn197": 0.99}, "homo_lumo_gap_eV": {"r²SCAN+rVV10": 6.21, "HSE06-D3(BJ)": 6.72}}]}, "structures": {"about": "Positions in Å of the reacting groups and the atoms that hold them, with the vacuum along +z. The minima and saddles are r²SCAN+rVV10's. The slab is periodic in its plane, so two bonded atoms may be printed a cell apart.", "the path's start": "Al42 3.70 -3.10 14.64; F179 7.02 -2.72 16.50; F181 3.51 0.84 16.38; F183 1.04 3.38 16.58; Al193 2.30 2.08 16.97; F194 1.08 0.82 16.40; F195 2.35 2.02 18.60; F196 3.59 3.27 16.41; Zn197 5.54 -1.80 17.89; C198 6.83 -0.50 18.51; C199 7.44 0.40 17.45; H200 7.62 -1.10 18.98; H201 6.42 0.13 19.30; H202 6.73 1.16 17.13; H203 7.78 -0.22 16.58; H204 8.36 0.92 17.76; C205 4.15 -3.13 17.55; C206 2.73 -2.82 18.00; H207 4.49 -4.07 18.00; H208 4.18 -3.47 16.47; H209 2.32 -1.93 17.53; H210 2.73 -2.63 19.07; H211 2.04 -3.64 17.81", "the saddle": "Al42 3.68 -3.08 14.52; F179 6.89 -2.65 16.51; F181 3.51 0.85 16.37; F183 1.01 3.32 16.59; Al193 2.29 2.09 17.23; F194 1.05 0.83 16.36; F195 2.62 3.38 18.51; F196 3.66 3.21 16.36; Zn197 3.87 2.23 19.41; C198 5.68 1.94 20.00; C199 6.55 1.54 18.80; H200 5.67 1.15 20.76; H201 6.06 2.84 20.47; H202 6.62 2.34 18.06; H203 6.17 0.64 18.29; H204 7.57 1.31 19.12; C205 2.09 0.80 18.82; C206 0.68 1.10 19.38; H207 2.74 0.62 19.70; H208 2.12 -0.19 18.35; H209 -0.07 1.12 18.59; H210 0.65 2.07 19.89; H211 0.37 0.34 20.10", "the path's end": "Al42 3.69 -3.07 14.51; F179 6.91 -2.62 16.50; F181 3.64 0.76 16.42; F183 0.45 3.54 16.65; Al193 0.72 2.06 17.65; F194 0.78 0.71 16.50; F195 2.33 2.31 18.13; F196 4.34 3.47 16.41; Zn197 4.42 2.06 17.81; C198 5.83 1.46 18.98; C199 7.04 0.90 18.22; H200 5.41 0.69 19.65; H201 6.14 2.29 19.62; H202 7.51 1.68 17.61; H203 6.76 0.06 17.58; H204 7.80 0.53 18.90; C205 -0.75 1.94 18.90; C206 -1.88 2.94 18.60; H207 -0.38 2.09 19.92; H208 -1.15 0.92 18.88; H209 -2.33 2.74 17.63; H210 -1.53 3.97 18.61; H211 -2.69 2.86 19.33", "the deeper bound state": "Al17 7.41 0.36 14.73; F179 6.93 -2.65 16.49; F181 3.51 0.82 16.37; F183 1.03 3.38 16.58; Al193 2.30 2.06 17.05; F194 1.07 0.80 16.40; F195 7.72 -0.04 16.43; F196 3.60 3.26 16.41; Zn197 6.46 -0.95 17.54; C198 5.11 -1.08 18.89; C199 3.96 -2.00 18.48; H200 4.75 -0.07 19.11; H201 5.60 -1.45 19.79; H202 4.30 -3.00 18.21; H203 3.39 -1.60 17.64; H204 3.25 -2.13 19.31; C205 2.32 1.96 18.97; C206 1.07 2.55 19.65; H207 3.22 2.45 19.35; H208 2.42 0.90 19.25; H209 0.16 2.06 19.31; H210 0.97 3.62 19.44; H211 1.12 2.44 20.74"}, "notes_on_the_results": {"doubts": ["In the adsorbed complex, from which the barrier counts, the gas lies 5 Å from the reacting atom. In r²SCAN+rVV10 0.17 eV of that value is its move from there to the path's start."]}, "run_times": ["search for a molecule's low forms with the learned potential OrbMol-v2, 2 runs (9 to 15 atoms): 17 to 43 s each on 8 vCPUs (AMD EPYC, Intel Xeon).", "search for the step's paths with the learned potential PET-MAD and D3(BJ), 2 runs (211 atoms): 9,554 to 10,933 s each on 16 vCPUs (AMD EPYC, Intel Xeon).", "r²SCAN+rVV10 relaxation, with the learned potential PET-MAD choosing the steps, 19 runs (196 to 211 atoms): 91 to 972 s each on 16 vCPUs (AMD EPYC, AMD EPYC 9755, Intel Xeon, Intel Xeon 6975P-C, Intel Xeon Platinum 8259CL, Intel Xeon Platinum 8488C).", "r²SCAN+rVV10 single point, with a search for lower electronic states, 22 runs (196 to 211 atoms): 101 to 368 s each on 16 vCPUs (AMD EPYC, AMD EPYC 9755, Intel Xeon, Intel Xeon 6975P-C, Intel Xeon Platinum 8259CL).", "r²SCAN+rVV10 relaxation of a molecule in the DFT code, with the learned potential PET-MAD choosing the steps, 4 runs (9 to 15 atoms): 20 to 74 s each on 8 vCPUs (AMD EPYC, AMD EPYC 9755, Intel Xeon).", "r²SCAN+rVV10 single point of a molecule in the DFT code, with a search for lower electronic states, 6 runs (9 to 15 atoms): 26 to 74 s each on 8 vCPUs (AMD EPYC, AMD EPYC 9755, Intel Xeon).", "r²SCAN+rVV10 search for saddles and their ends in the DFT code, with the learned potential PET-MAD choosing the steps, 2 runs (211 atoms): 17,865 to 22,321 s each on 16 vCPUs (AMD EPYC, Intel Xeon 6975P-C).", "search for the lowest product with the learned potential PET-MAD and D3(BJ) (211 atoms): 718 s on 16 vCPUs (AMD EPYC).", "rev-vdW-DF2 single point of a molecule in the DFT code, with a search for lower electronic states, 5 runs (9 to 15 atoms): 20 to 61 s each on 8 vCPUs (AMD EPYC, AMD EPYC 9755, Intel Xeon).", "RPBE single point of a molecule in the DFT code, with a search for lower electronic states, 5 runs (9 to 15 atoms): 12 to 46 s each on 8 vCPUs (AMD EPYC, AMD EPYC 9755, Intel Xeon).", "HSE06-D3(BJ) single point of a molecule in the DFT code, with a search for lower electronic states, 3 runs (9 to 15 atoms): 26 to 109 s each on 8 vCPUs (AMD EPYC 9755, Intel Xeon).", "ωB97M-V single point of a molecule in the DFT code, with a search for lower electronic states, 3 runs (9 to 15 atoms): 108 to 236 s each on 8 vCPUs (AMD EPYC 9755, Intel Xeon).", "rev-vdW-DF2 single point, with a search for lower electronic states, 7 runs (196 to 211 atoms): 75 to 202 s each on 16 vCPUs (AMD EPYC, AMD EPYC 9755, Intel Xeon).", "RPBE single point, with a search for lower electronic states, 7 runs (196 to 211 atoms): 54 to 178 s each on 16 vCPUs (AMD EPYC, AMD EPYC 9755, Intel Xeon).", "HSE06-D3(BJ) single point, with a search for lower electronic states, 3 runs (196 to 202 atoms): 17 to 20 s each on one H200.", "ωB97M-V single point, with a search for lower electronic states, 3 runs (196 to 202 atoms): 41 to 53 s each on one H200.", "HSE06-D3(BJ) single point, with a search for lower electronic states, 4 runs (202 to 211 atoms): 21 to 23 s each on one H100.", "ωB97M-V single point, with a search for lower electronic states, 4 runs (202 to 211 atoms): 49 to 53 s each on one H100.", "r²SCAN+rVV10 force constants by finite differences in the DFT code, 8 runs (196 to 211 atoms): 873 to 5,184 s each on 16 vCPUs (AMD EPYC, AMD EPYC 9755, Intel Xeon, Intel Xeon 6975P-C, Intel Xeon Platinum 8375C, Intel Xeon Platinum 8488C).", "r²SCAN+rVV10 force constants by finite differences in the DFT code, 4 runs (9 to 15 atoms): 109 to 978 s each on 8 vCPUs (AMD EPYC, AMD EPYC 9755, Intel Xeon).", "rev-vdW-DF2 single points on 4 structures in the DFT code, with a search for lower electronic states (211 atoms): 468 s on 16 vCPUs (Intel Xeon 6975P-C).", "RPBE single points on 4 structures in the DFT code, with a search for lower electronic states (211 atoms): 451 s on 16 vCPUs (AMD EPYC 9755).", "HSE06-D3(BJ) single points on 4 structures in the DFT code, with a search for lower electronic states (211 atoms): 83 s on one H100.", "ωB97M-V single points on 4 structures in the DFT code, with a search for lower electronic states (211 atoms): 204 s on one H100.", "search for bound states with the learned potential PET-MAD and D3(BJ) (211 atoms): 963 s on 16 vCPUs (AMD EPYC).", "search for low forms with the learned potential PET-MAD and D3(BJ) (202 atoms): 1,867 s on 16 vCPUs (Intel Xeon).", "r²SCAN+rVV10 relaxation of a molecule in the DFT code, with the learned potential OrbMol-v2 choosing the steps, 2 runs (9 to 15 atoms): 21 s each on 16 vCPUs (AMD EPYC).", "HSE06-D3(BJ) single point of a molecule in the DFT code, with a search for lower electronic states, 2 runs (9 to 15 atoms): 10 to 13 s each on one H200.", "ωB97M-V single point of a molecule in the DFT code, with a search for lower electronic states, 2 runs (9 to 15 atoms): 15 to 20 s each on one H200."]}